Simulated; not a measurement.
{"formula": "CoIrPd", "space_group": "Pmmn", "property": "band gap", "method": {"name": "HSE06, without phonons or spin–orbit coupling", "program": "dft", "known_error": "In our tests HSE06 closed several narrow gaps, of up to 0.3 eV, and an optical one of 0.75 eV. A zero can also be false where the real crystal has a lower symmetry."}, "notes": ["The remaining notes are on the crystal's structure and ground state.", "r²SCAN puts the magnetic metals Cr, Fe and Co too low in energy beside many of their compounds, so one that has been made can seem unstable, most of all where that element is among its competing phases.", "r²SCAN can give a metal moments that are too large, or that the real one lacks, and can choose the wrong order."], "values": {"band_gap_eV": 0.0}, "structure": {"origin_choice": 2, "cell": {"a": 2.681, "b": 3.739, "c": 8.082}, "sites": [["Co", "2a", 0.25, 0.25, 0.2436], ["Ir", "2a", 0.25, 0.25, 0.9204], ["Pd", "2a", 0.25, 0.25, 0.5907]], "relaxed_in": "r²SCAN", "starting_structure": "a calculated one from the Alexandria database"}, "ground_state": {"method": "r²SCAN", "program": "dft", "energy_above_hull_meV_per_atom": 85, "band_gap_eV": 0.0, "band_gap_with_spin_orbit_eV": 0.0, "magnetic_order": "ferromagnetic"}, "notes_on_the_results": {"notes": ["Neither spin has a gap at the Fermi level in HSE06."]}, "run_times": {"this_property": ["HSE06 single point with band energies (6 atoms, 216 k-points, bands at 11 k-points, spin-polarised): 35 s on 16 vCPUs (AMD EPYC).", "HSE06 single point (6 atoms, 216 k-points, spin-polarised): 25 s on 16 vCPUs (AMD EPYC).", "Together these used 16 vCPU-minutes."]}}